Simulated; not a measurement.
{"formula": "AgZnPS4", "space_group": "Pna2_1", "property": "point defect", "of": {"defect": "Ag vacancy"}, "method": {"name": "r²SCAN supercell at one k-point, searched from several starting structures in PBEsol, corrected for its size, and set against HSE06's band edges", "program": "VASP 6.6.1, with our DFT code for the band edges and the permittivity, and pydefect 0.10.1 for the correction", "known_error": "This sort of defect wasn't checked systematically, but donors' levels deeper than 0.1 eV were 0.4 eV from measured ones on average, and anion vacancies' 0.6 eV, and localised holes were up to 0.8 eV too deep; formation energies were 0.5 eV off for Schottky and Frenkel pairs, nearly all in halides, and a like calculation of neutral oxygen vacancies was 0.8 eV off."}, "notes": ["Charges from +1 to −1 were calculated, in a supercell of 56 atoms whose images lie 9.8 Å apart. There, at one mean-value k-point, away from Γ, VASP relaxed eight defect structures with PBEsol, and then, with r²SCAN, the best at each charge that the defect held. A relaxation stops, often at its first step in the second functional, once it is predicted to gain under 4 meV more in the first or 8 meV in the second, and that gain is counted. One that runs out of steps may have up to 50 meV left. The size correction (after Kumagai and Oba) uses a static permittivity of 8.4 to 8.7 by axis.", "The remaining notes are on the crystal's structure and ground state.", "r²SCAN puts Cu's and Ag's filled d levels too high, so such a compound's gap is typically 0.6 to 1.1 eV too narrow, and can close."], "caution": "Some of these results are doubtful; see the notes after them.", "values": {"host_band_gap_eV": 3.4, "stable_charges": [1, 0, -1], "further_charges_may_be_stable": true, "transition_levels": [{"charges": "+1/0", "above_valence_band_eV": 0.41, "below_conduction_band_eV": 2.98}, {"charges": "0/-1", "above_valence_band_eV": 0.52, "below_conduction_band_eV": 2.87, "kind": "hole localised at the defect"}], "formation_energy_with_fermi_level_at_valence_band_top_eV": {"+1": 0.47, "0": 0.89, "-1": 1.41}, "formation_energy_with_fermi_level_in_mid_gap_eV": -0.29, "growth_for_these_energies": {"favours_the_defect": "most", "chemical_potentials_from_elements_at_0_K_eV": {"Ag": -0.52}, "in_equilibrium_with": ["elemental S", "solid Zn₃P₂S₈ from the Materials Project", "solid P₂S₇ from the Materials Project"]}, "opposite_growth": {"chemical_potentials_from_elements_at_0_K_eV": {"Ag": -0.25}, "in_equilibrium_with": ["solid ZnS from the Materials Project", "solid Ag₂PS₃ from the Materials Project"], "adds_to_formation_energy_eV": 0.26}, "unpaired_electrons": {"+1": 0, "0": 1, "-1": 0}}, "structure": {"cell": {"a": 12.589, "b": 7.609, "c": 6.117}, "sites": [["Ag", "4a", 0.0731, 0.2195, 0], ["Zn", "4a", 0.1589, 0.4846, 0.4966], ["P", "4a", 0.0952, 0.7314, 0.9945], ["S", "4a", 0.0624, 0.2326, 0.4133], ["S", "4a", 0.113, 0.7482, 0.3295], ["S", "4a", 0.168, 0.9465, 0.8549], ["S", "4a", 0.1696, 0.5099, 0.881]], "relaxed_in": "r²SCAN", "starting_structure": "a measured one from the Crystallography Open Database"}, "ground_state": {"method": "r²SCAN", "program": "our DFT code", "energy_above_hull_meV_per_atom": 0, "magnetic_order": "none"}, "notes_on_the_results": {"notes": ["Aligned by the mean electrostatic potential, HSE06's valence-band top lies 0.48 eV below r²SCAN's, and its conduction-band bottom 0.27 eV above r²SCAN's, whose gap is 2.64 eV with the supercell's settings. Unless it is said below, a deep level stays put while those edges move, so its depth changes by that edge's shift.", "At the level (0/−1) the hole is localised on and around one Ag (one with 4 S neighbours). Its energy is taken from the orbital that it empties, in the distorted cell with that orbital filled, since r²SCAN would spread it out, and moves with the valence-band top from r²SCAN to HSE06. In our tests holes that spread this far over their neighbours came out 0.2 to 0.3 eV too deep in a cell of the usual size.", "At a charge of −1, its 4 nearest S (at first 2.53 to 2.62 Å away) move about 0.05 Å inwards. At a charge of +1, one S atom nearby moves 1.1 Å towards the site, and then has 1 S at 2.07 Å, 1 P at 2.33 Å and 1 Zn at 2.50 Å, while one other S atom moves 0.9 Å towards the site. At a charge of 0 the defect has the localised hole. 35% of its orbital is on one Ag, with 41% in all on three S nearby. The Ag's 4 bonds to S, of 2.52 to 2.60 Å, change by between −0.03 and +0.11 Å. The Ag moves 0.38 Å relative to those neighbours. Of the atoms that hold it, one Ag and one S close from 3.77 to 2.79 Å.", "The following capture's numbers are only for information, and aren't settled, since the carrier is loosely trapped, and in GaN such a one's emission came out 0.8 eV too low. At a charge of 0 the defect can capture an electron from the conduction-band bottom, which frees 2.87 eV. The atoms then move, by 6.6 amu^½ Å in mass-weighted distance, and give 0.58 eV to phonons, so the emission peaks at 2.29 eV. Of that relaxation, 0.11 eV is the correction for the cell's size, mostly for the ions' polarisation beyond it. The motion and its forces are only those within the cell. By the forces that set off that motion, the phonons' mean energy is 25 meV, and so the Huang–Rhys factor is 23. That makes the band 0.28 eV wide at half its height in the cold, and 0.42 eV at 300 K. The two states' parabolas cross 2.3 eV up, which is the classical barrier to capture without light. Any error in HSE06's gap passes into these energies.", "With the Fermi level at the conduction-band bottom, Zn on Ag's site and a distant vacancy of Zn together cost 0.8 eV less, so there this vacancy may turn into such a pair.", "With the Fermi level less than 1.98 eV below the conduction-band bottom its energy is below zero, so it would form until it had pushed the Fermi level back.", "The charge 0 is stable by only 0.05 eV, which is within this method's error, so it may not be stable at all. Only the nearest neighbours are listed, so longer bonds may be left out. HSE06 often makes so wide a gap too narrow, by a few tenths of an eV or, in the widest, by over 2 eV, so levels may lie further from one edge or both than is given, and one just inside the true gap may be missed. The edges' error also passes into the formation energies of charged states, and of those with a shallow or localised carrier."]}, "run_times": {"this_property": ["Our DFT code, r²SCAN single point (28 atoms, 18 k-points): 26 s on 4 vCPUs (AMD EPYC).", "Our DFT code, HSE06 single point with band energies (28 atoms, 18 k-points, bands at 5 k-points): 3.5 min on 32 vCPUs (AMD EPYC).", "Our DFT code, r²SCAN single point with band energies (28 atoms, 32 k-points, bands at 4 k-points): 37 s on 4 vCPUs (AMD EPYC).", "Our DFT code, r²SCAN DFPT Γ-point phonons, permittivity and Born charges with their ground state (28 atoms, 36 k-points, further k-points of its own for the field's response): 5.1 min on 16 vCPUs (AMD EPYC).", "pydefect, finite-size charge corrections, 16 runs: 2 to 3 s each on 4 vCPUs, summing to 37 s.", "Its runs, timed or not, include those on the perfect crystal, and any on an element, but not those behind its hull of competing phases."]}}